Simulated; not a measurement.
{"property": "adsorption energy", "adsorbate": "SiCl4", "adsorbate_name": "silicon tetrachloride", "adsorbate_formula": "Cl4Si", "surface": "bare amorphous HfO₂", "series": ["Adsorption of the compounds MCl4 on bare amorphous HfO₂, changing the central atom M", "Adsorption of SiCl4 on bare HfO₂, changing its form and face", "Adsorption of SiCl4 on amorphous HfO₂, changing how the surface is ended"], "definition": "The energy of the slab with one adsorbate, less those of the relaxed clean slab and the free adsorbate, so that a negative one means binding. It has no zero-point, thermal or spin–orbit term.", "method": "Plane-wave PAW DFT, with a dipole correction and Gaussian smearing of 0.01 eV, extrapolated to none. r²SCAN+rVV10 relaxed the slabs at a cutoff of 570 eV with the Γ point. rev-vdW-DF2, RPBE-D3, HSE06-D3 and ωB97M-V are self-consistent single points on those structures, at 510 eV (570 for ωB97M-V). D3 is the dftd3 library's, with zero damping for RPBE and Becke–Johnson damping for HSE06. The free adsorbate is in a box, at Γ. The DFT code's cutoffs are the middle of a smooth edge, and its single points have its search for lower electronic states. The slab's runs have no spin, and that with the adsorbate was tested for a magnetic state.", "slab": "The slab was cut from a glass that the learned potential PET-MAD-S 1.6 quenched from the melt, and that r²SCAN+rVV10 relaxed to zero stress. Its lower part is held, and carries three split water molecules. That potential placed the water, and annealed the slab, and r²SCAN+rVV10 then chose among several forms. Its cell has 59 O, 28 Hf and 6 H, and one adsorbate on one side, which is 0.84 per nm².", "search": "The learned potential PET-MAD with D3 and another learned potential proposed poses from 208 starts and 48 further moves. DFT took a few steps in 13 trials, and went on to relax 5. The search was for the whole molecule, and didn't look for its reactions, whose products may lie much lower. Starts were put in contact, so a barrier may lie between the gas and a structure here.", "known_errors": "Against 25 measured energies of small molecules on bare MgO, TiO₂ and ZnO, r²SCAN+rVV10 passed our check. It missed them by 0.12 eV on average (20% of their mean), always binding too strongly, and changes between like cases by 0.08 eV (23%). The other methods' errors in the energies were 9% in rev-vdW-DF2, 17% in RPBE-D3, 24% in HSE06-D3 and 19% in ωB97M-V. None of those adsorbates had Cl or Si, so this case counts as unchecked. In 76 adsorptions of molecules on silicon and, less often, its oxide and nitride, mostly weak ones, the mean differences from our values corrected to CCSD(T) were 8% (0.05 eV) for r²SCAN+rVV10, 10% for rev-vdW-DF2, 12% for ωB97M-V, 15% for RPBE-D3 and 17% for HSE06-D3. In 70 random cases, two searches that were at least as thorough as this one differed by over 0.05 eV in five (by up to 1.2 eV, or about 50%), and in a sixth only one of them found a minimum with the molecule whole. So a lower structure is missed in a few per cent or more. In 25 cases, 1.3 to 2 times the area moved the energy by 0.02 eV on average (1%), and 0.19 at most. In 27 cases on nine crystalline faces, a slab half as thick again moved it by 0.01 eV on average (1%) and 0.08 at most, but on rutile TiO₂(110) the thickness moved it by up to 0.3 eV (12%). ", "notes": ["This is one patch of 1.2 nm² of one glass, whose sites differ from each other and from other patches'."], "adsorption_energy_eV": {"r²SCAN+rVV10": -1.58, "rev-vdW-DF2": -1.26, "RPBE-D3": -0.96, "HSE06-D3": -1.74, "ωB97M-V": -1.62}, "agreement": "The 5 functionals agree on the sign. They span 0.78 eV, or 49% of r²SCAN+rVV10's value.", "lower_product_from_another_start": {"about": "So in r²SCAN+rVV10 the whole adsorbate is at best metastable. The barrier to this wasn't calculated and may be high, and other products may lie lower.", "binding": "It is split into Cl2Si (bonded to the surface's O) and 2 × Cl (bonded to the surface's Hf). Within the adsorbate 2 Si–Cl bonds opened. Within the slab 1 Hf–O bond opened and 1 Hf–O bond formed.", "energy_from_the_same_zero_eV": {"r²SCAN+rVV10": -3.28, "rev-vdW-DF2": -2.74, "RPBE-D3": -2.38, "HSE06-D3": -3.5, "ωB97M-V": -3.43}}, "log10_of_the_desorption_rate_per_s": {"about": "Only an estimate, which takes the binding energy for the barrier. Its prefactor of 1e16 per second is assumed, and could be off by two or three powers of ten. Each 0.1 eV of error in the energy is about another, and r²SCAN+rVV10 mostly binds too strongly, so the true rate is probably higher, and may lie outside the range. A reaction may come first.", "150 °C": {"r²SCAN+rVV10": -3, "range_over_the_functionals": [-5, 5]}, "300 °C": {"r²SCAN+rVV10": 2, "range_over_the_functionals": [1, 8]}}, "in_r²SCAN+rVV10": {"geometry": {"about": "A bond here is a distance within 0.4 Å of the sum of two covalent radii, or 0.3 Å with H.", "binding": "2 of its Cl are each bonded to 1 Hf of the surface; its Si is bonded to 1 O of the surface.", "bonds_to_the_surface": {"adsorbate Cl (which had bonds to 1 Si) to surface Hf (which had bonds to 6 O)": {"ang": [2.66], "bond_index_ICOBI": [0.42]}, "adsorbate Si (which had bonds to 4 Cl) to surface O (which had bonds to 2 Hf)": {"ang": [1.7], "bond_index_ICOBI": [0.61]}, "adsorbate Cl (which had bonds to 1 Si) to surface Hf (which had bonds to 5 O)": {"ang": [2.8], "bond_index_ICOBI": [0.28]}}, "height_of_its_lowest_Cl_over_the_outermost_O_ang": 0.58, "its_most_changed_bonds_free_and_adsorbed_ang": {"Si–Cl": [[2.022, 2.249], [2.022, 2.162], [2.022, 2.097], [2.022, 2.085]]}, "largest_move_in_the_slab_but_for_H_ang": {"O": 0.25}, "shortest_distance_to_its_periodic_images_ang": 7.1}, "parts_of_the_energy_eV": {"straining_the_slab": 0.6, "straining_the_adsorbate": 1.99, "joining_the_two_in_those_shapes": -4.17}, "rVV10's_term_within_the_whole_eV": -0.41, "bader_charges_e": {"net_on_the_adsorbate's_atoms": 0.08, "at_its_closest_bonds_before_and_after": {"surface Hf (which had bonds to 6 O)": [2.65, 2.65], "adsorbate Si (which had bonds to 4 Cl)": [3.03, 3.05], "surface O (which had bonds to 2 Hf)": [-1.3, -1.52], "adsorbate Cl (which had bonds to 1 Si)": [-0.76, -0.73]}}, "dipole_of_the_free_adsorbate_debye": 0.0, "shift_of_the_vacuum_level_on_adsorption_eV": 0.58, "vibrations": {"about": "Harmonic and unscaled. The slab is fixed but for atoms bonded to the adsorbate (unless 6.5 or more times as heavy as their partner), so some modes are partly the slab's. The zero-point change is with all of it fixed. The adsorbed list has only modes with over 12% of their kinetic energy on the adsorbate, so it may lack the Si–O stretching against the surface, in which mostly the slab's lighter atom moves. Modes against the surface are rough, and those under 100 cm⁻¹ aren't listed.", "free_per_cm": [614, 611, 611, 416, 218, 218, 218, 145, 145], "adsorbed_per_cm": [800, 575, 518, 511, 424, 379, 308, 276, 257, 238, 209, 176, 156, 151, 125], "change_of_zero_point_energy_on_adsorption_eV": 0.02}, "other_relaxed_structures": [{"binding": "3 of its Cl are each bonded to 1 Hf of the surface; its Si is bonded to 1 O of the surface.", "closest_bonds": ["adsorbate Cl (which had bonds to 1 Si) to surface Hf (which had bonds to 5 O), 2.62 Å", "adsorbate Si (which had bonds to 4 Cl) to surface O (which had bonds to 3 Hf), 1.68 Å"], "energy_from_the_same_zero_eV": -1.36}], "structure": {"about": "In Å, from the slab's nearest atom, with z along the outward normal.", "cell_ang": [[11.045, 0.0, 0.0], [-0.301, 10.819, 0.0], [0.0, 0.0, 32.0]], "adsorbate": ["Si -0.66 0.10 1.57", "Cl 0.08 2.03 1.81", "Cl -1.62 0.00 3.43", "Cl -2.68 -0.01 0.58", "Cl 0.48 -1.69 1.99"], "nearest_atoms_of_the_slab": ["O 0.00 0.00 0.00", "Hf -2.57 0.33 -2.05", "Hf 0.54 -1.90 -0.80", "O -3.50 2.12 -1.43", "O -2.88 -1.69 -2.13", "O -1.00 -3.12 -0.55", "O 2.22 -2.87 -0.53", "O 1.90 2.85 -0.83", "Hf 0.65 1.41 -1.41", "O -0.92 2.61 -1.58", "O -0.68 0.14 -2.55"]}}, "orbital_levels_from_the_vacuum_eV": {"about": "A thin slab's edges differ from a thick crystal's, and may be those of either face. An empty level within 1.2 eV of the vacuum is left out.", "r²SCAN+rVV10": {"clean_slab_over_the_whole_zone": {"highest_filled": -7.07, "lowest_empty": -2.8}, "free_adsorbate": {"highest_filled": -8.47, "lowest_empty": -1.39}, "with_the_adsorbate_on_the_mesh": {"highest_filled": -7.7, "lowest_empty": -3.37, "shares_of_those_on_the_adsorbate": [0.0, 0.01]}}, "HSE06": {"clean_slab_over_the_whole_zone": {"highest_filled": -7.76, "lowest_empty": -2.43}, "free_adsorbate": {"highest_filled": -9.15, "lowest_empty": -1.26}, "with_the_adsorbate_on_the_mesh": {"highest_filled": -8.42, "lowest_empty": -3.0, "shares_of_those_on_the_adsorbate": [0.0, 0.02]}}}, "runs_below": "They are those on the slab with its adsorbate, and any that ran out of memory. The references' had like inputs, and are left out with their warnings. The first steps were stopped after six on purpose, which the DFT code can call a failure.", "run_times": ["relaxations with a learned potential, and not DFT (98 atoms): 30 s on one shared H100.", "search for poses with the learned potential PET-MAD-S 1.6.0 and D3 (98 atoms): 763 s on 16 vCPUs (Intel Xeon).", "r²SCAN+rVV10 first steps from several poses in the DFT code, 4 runs (98 atoms): 210 to 521 s each on 8 vCPUs (AMD EPYC).", "r²SCAN+rVV10 relaxation, 4 runs (98 atoms): 56 to 161 s each on 8 vCPUs (AMD EPYC).", "r²SCAN+rVV10 forces at displaced structures, for vibrations, in the DFT code (98 atoms): 2,982 s on 8 vCPUs (AMD EPYC).", "r²SCAN+rVV10 single point, 2 runs (98 atoms): 346 to 386 s each on 8 vCPUs (AMD EPYC).", "run in the DFT code that needed more memory: 454 s on 8 vCPUs (Intel Xeon).", "r²SCAN+rVV10 single point (98 atoms): 150 s on 16 vCPUs (AMD EPYC).", "rev-vdW-DF2 and RPBE single points, 2 runs (98 atoms): 47 to 93 s each on 8 vCPUs (AMD EPYC).", "HSE06 single point, 2 runs (98 atoms): 15 to 17 s each on one H200.", "ωB97M-V single point, 2 runs (98 atoms): 36 s each on one H200."]}